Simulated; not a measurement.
{"formula": "Cs2BaPu3O12", "space_group": "P-1", "property": "magnetic ordering temperature, exchange couplings and magnons", "method": {"name": "r²SCAN+U (U = 1 eV on Pu) fit to collinear orders' energies, with a classical Monte Carlo", "program": "The DFT code and UppASD 6.0.2", "known_error": "Our tests had too few crystals with such spins to give its error."}, "notes": ["These values belong to the calculated collinear order, which may well not be the real one, and another order would have others.", "The couplings are from the energies of collinear orders, with the relaxed crystal held. 27 runs were made, in cells of up to 36 atoms. The k-meshes have 18 to 27 points.", "The Curie–Weiss temperature is much rougher than an ordering temperature, and can have the wrong sign where couplings compete.", "With a U the couplings and magnons may still be too strong. Classical spins order too low, which can hide that in the temperature.", "An element's sites are numbered as they come in the structure.", "The remaining notes are on the crystal's structure and ground state.", "An order of f orbitals can distort a crystal far more here than it really does.", "With spin–orbit coupling a gap in r²SCAN+U is usually too narrow, so it needn't be nearer the real one than the gap without.", "r²SCAN+U can choose the wrong magnetic order, or give one to a crystal that really has none."], "caution": "The crystal's structure or ground state is in some doubt; see the notes after the results.", "values": {"curie_temperature_K": null}, "structure": {"cell": {"a": 7.338, "b": 7.642, "c": 7.671, "alpha": 62.89, "beta": 63.43, "gamma": 63.6}, "sites": [["Cs", "2i", 0.3631, 0.3891, 0.3938], ["Ba", "1a", 0, 0, 0], ["Pu", "1b", 0, 0, 0.5], ["Pu", "1c", 0, 0.5, 0], ["Pu", "1d", 0.5, 0, 0], ["O", "2i", 0.0105, 0.6944, 0.6863], ["O", "2i", 0.1927, 0.9884, 0.5976], ["O", "2i", 0.1971, 0.5935, 0.9872], ["O", "2i", 0.2297, 0.2678, 0.8882], ["O", "2i", 0.2408, 0.8865, 0.26], ["O", "2i", 0.472, 0.8821, 0.8628]], "relaxed_in": "r²SCAN+U (U = 1 eV on Pu)", "starting_structure": "a calculated one from the Alexandria database"}, "ground_state": {"method": "r²SCAN+U", "program": "dft", "energy_above_hull_meV_per_atom": 0, "magnetic_order": "ferrimagnetic", "kind_of_order_is_decided_in_this_method": false}, "notes_on_the_results": {"notes": ["Because of the f moments of Pu, none of the figures below is given as a value.", "They are fitted to E = −Σ J e·e over pairs of unit vectors, so a positive J favours parallel spins. There are 7 couplings, out to 6.8 Å, which take in those of longer bonds. Of the couplings, 4 are too small to tell from none, and taken as none. The fit misses the energies by 0.17 meV per spin, where those energies span 12 meV per spin. So large a misfit could hide weak couplings that matter, so the results are rough. The spins are Pu2 1.0, Pu3 2.0 and Pu1 1.0 μB, by the orders' net moments. Spin–orbit coupling is left out, and the functional describes the f moments of Pu badly, so what follows may be far from the truth.", "The chief couplings in meV, each with the first atom's number of such neighbours and how their spins lie: Pu3–Pu1 +5.62 (2 at 3.95 Å, parallel); Pu2–Pu3 −1.36 (2 at 3.95 Å, opposed); Pu2–Pu1 −3.01 (2 at 3.99 Å, opposed).", "All of one atom's couplings add up to: Pu2 +8.74, Pu3 +14.0, Pu1 +17.3 meV. In such a sum each counts as positive where it favours this order. In the model, parallel spins lie 5.8 meV per spin above this order, with the structure held.", "In the model this order is stable against every small turn, so no spiral, canting or other order lies lower.", "In a classical Monte Carlo (UppASD) it orders at 18 K, against 54 K in mean field. In one direction its order has next to no stiffness, since its layers or chains are hardly coupled or since couplings cancel, and a lone layer or chain of such spins never quite orders. So the Monte Carlo's figure is only an estimate: the temperature at which the order spreads across the finite sample that was simulated, or across one of its layers. Whether and where the real crystal orders would depend on its anisotropy and on quantum fluctuations, which are left out. The Curie–Weiss temperature is +14 K for these classical spins. In a ferrimagnet the Curie–Weiss temperature describes only the susceptibility far above the transition, and says little about the transition itself.", "Magnons, by UppASD's linear spin-wave theory without anisotropy: their band is 43 meV wide, and some spins twist almost freely, at least in one direction, so no stiffness is given for the long waves.", "With the same couplings, quantum spins that all had one S would have mean-field and Curie–Weiss temperatures (S + 1)/S times as large as these classical ones. But the model's moments differ in size, and if the real spins do too, no such factor holds.", "The remaining notes are on the crystal's structure and ground state.", "The crystal's relaxation moved far from the starting structure.", "The crystal's relaxation began in space group R-3m with 18 atoms in the primitive cell, and didn't keep that symmetry.", "The ground state's moments on plutonium are the spins alone, without the orbital moments that spin–orbit coupling brings. The real moments on plutonium, and their order, may be quite different, or they may vanish.", "The magnetic order is undecided, since the lowest states are too close to rank with confidence."]}, "run_times": {"this_property": ["r²SCAN+U single point, 27 runs (spin-polarised): from 30 s (18 atoms, 3×3×3 k-mesh) to 6.0 min (36 atoms, 18 k-points) on 16 vCPUs, summing to 67 min.", "UppASD, classical Heisenberg Monte Carlo temperature scan with the model's ground state and spin waves (3 spins and 6 couplings per cell, supercells of some thousands of spins): 31 s on 16 vCPUs (AMD EPYC).", "Together these used 18 vCPU-hours."]}}